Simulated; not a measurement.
{"formula": "Hg3S2I2", "space_group": "Imma", "property": "Bader charges", "method": {"name": "r²SCAN+rVV10, with Bader's analysis of the density", "program": "our DFT code", "known_error": "In our tests on over 100 crystals, our DFT code's and VASP's mean charges of an element differed by 0.01 e in the median, and by about 0.3 e at most, in perchlorates, where our DFT code's match a calculation with all the electrons."}, "notes": ["Sites are numbered by element in the order of the structure's list, and are given only where an element's atoms differ by 0.05 e or more.", "A Bader charge is not an oxidation state: in a salt it's usually smaller, and in an alloy it also counts how the atoms share the space.", "Our own script averages the atoms' charges, and gives any maximum of the density on a bond between two like atoms of a non-metal or metalloid to those atoms.", "The values leave out spin–orbit coupling.", "The remaining notes are on the crystal's structure and ground state.", "The gap in r²SCAN+rVV10 is typically 20 to 30% too narrow, by our tests.", "With spin–orbit coupling a gap in r²SCAN+rVV10 is usually too narrow, so it needn't be nearer the real one than the gap without."], "caution": "The crystal's structure or ground state is in some doubt; see the notes after the results.", "structure": {"cell": {"a": 9.8, "b": 18.814, "c": 9.498}, "sites": [["Hg", "8g", 0.25, 0.1024, 0.25], ["Hg", "8h", 0, 0.1133, 0.5389], ["Hg", "8i", 0.2348, 0.25, 0.9959], ["S", "16j", 0.2451, 0.1221, 0.5039], ["I", "4e", 0, 0.25, 0.2375], ["I", "4e", 0, 0.25, 0.7569], ["I", "8h", 0, -0.0005, 0.2334]], "relaxed_in": "r²SCAN+rVV10", "starting_structure": "a calculated one from the Materials Project"}, "values": {"mean_charges_e": {"Hg": 0.56, "S": -0.41, "I": -0.44}, "charges_of_unlike_sites_e": {"I1": -0.53, "I2": -0.46, "I3": -0.38}, "mean_basin_volumes_Å3": {"Hg": 24.1, "S": 28.1, "I": 45.0}}, "ground_state": {"method": "r²SCAN+rVV10", "program": "our DFT code", "energy_above_hull_meV_per_atom": 0, "magnetic_order": "none"}, "notes_on_the_results": {"notes": ["The remaining notes are on the crystal's structure and ground state.", "The ground state's band edges weren't searched for again with spin–orbit coupling, so its gap with that may be too wide."]}, "run_times": {"this_property": ["Our DFT code, r²SCAN+rVV10 single point with Bader charges (28 atoms, 48 k-points): 35 s on 16 vCPUs (AMD EPYC)."]}}